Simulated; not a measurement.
{"formula": "NaGeH", "space_group": "P2_1/m", "property": "Bader charges", "method": {"name": "r²SCAN, with Bader's analysis of the density", "program": "our DFT code", "known_error": "In our tests on over 100 crystals, our DFT code's and VASP's mean charges of an element differed by 0.01 e in the median, and by about 0.3 e at most, in perchlorates, where our DFT code's match a calculation with all the electrons."}, "notes": ["A Bader charge is not an oxidation state: in a salt it's usually smaller, and in an alloy it also counts how the atoms share the space.", "Our own script averages the atoms' charges, and gives any maximum of the density on a bond between two like atoms of a non-metal or metalloid to those atoms."], "caution": "The crystal's structure or ground state is in some doubt; see the notes after the results.", "structure": {"cell": {"a": 4.733, "b": 3.995, "c": 6.049, "beta": 113.08}, "sites": [["Na", "2e", 0.1108, 0.25, 0.2981], ["Ge", "2e", 0.4448, 0.25, 0.8545], ["H", "2e", 0.7898, 0.25, 0.8637]], "relaxed_in": "r²SCAN", "starting_structure": "a calculated one from the Alexandria database"}, "values": {"mean_charges_e": {"Na": 0.84, "Ge": -0.33, "H": -0.51}, "mean_basin_volumes_Å3": {"Na": 10.2, "Ge": 32.3, "H": 10.1}}, "ground_state": {"method": "r²SCAN", "program": "our DFT code", "energy_above_hull_meV_per_atom": 20, "magnetic_order": "none"}, "notes_on_the_results": {"notes": ["The remaining notes are on the crystal's structure and ground state.", "In r²SCAN, a gap as narrow as this crystal's is often half the real one, or less."]}, "run_times": {"this_property": ["Our DFT code, r²SCAN single point with Bader charges (6 atoms, 350 k-points): 12 s on 4 vCPUs (Intel Xeon)."]}}